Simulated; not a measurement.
{"formula": "AcCl3", "space_group": "P6_3/m", "property": "point defect", "of": {"defect": "interstitial H"}, "method": {"name": "r²SCAN+rVV10 supercell at one k-point, searched from several starting structures in PBEsol, corrected for its size, and set against HSE06's band edges", "program": "VASP 6.6.1, with our DFT code for the band edges and the permittivity, and pydefect 0.10.1 for the correction", "known_error": "Hydrogen's levels were 0.07 eV from measured ones on average in eight semiconductors, though in wide gaps it came out deep where a shallow state is also seen; formation energies were 0.5 eV off for Schottky and Frenkel pairs, nearly all in halides, and a like calculation of neutral oxygen vacancies was 0.8 eV off."}, "notes": ["Charges from +1 to −1 were calculated, in a supercell of 48 atoms whose images lie 11.9 Å apart. There, at one mean-value k-point, away from Γ, VASP relaxed nine defect structures with PBEsol, and then, with r²SCAN+rVV10, the best at each charge that the defect held. A relaxation stops, often at its first step in the second functional, once it is predicted to gain under 4 meV more in the first or 8 meV in the second, and that gain is counted. One that runs out of steps may have up to 50 meV left. The size correction (after Kumagai and Oba) uses a static permittivity of 7.0 to 9.3 by axis.", "The remaining notes are on the crystal's structure and ground state.", "The gap of a halide in r²SCAN+rVV10 is typically 25 to 35% too narrow, by our tests."], "caution": "Some of these results are doubtful; see the notes after them.", "values": {"host_band_gap_eV": 6.37, "stable_charges": [1, -1], "transition_levels": [{"charges": "+1/-1", "above_valence_band_eV": 3.91, "below_conduction_band_eV": 2.46}], "formation_energy_with_fermi_level_at_valence_band_top_eV": {"+1": -1.02, "0": 3.06, "-1": 6.8}, "formation_energy_with_fermi_level_in_mid_gap_eV": 2.17, "growth_for_these_energies": {"favours_the_defect": "most", "chemical_potentials_from_elements_at_0_K_eV": {"H": -0.71}, "in_equilibrium_with": ["H₂ gas at 1000 K and 1 bar"]}, "capture_of_a_carrier": {"charge_before": -1, "captures": "hole", "zero_phonon_line_eV": 3.74, "relaxation_energy_eV": 2.06, "mean_phonon_energy_meV": null, "huang_rhys_factor": null, "classical_barrier_to_nonradiative_capture_eV": null, "emission_peak_if_radiative_eV": 1.69, "emission_width_at_300_K_eV": 0.79}}, "structure": {"cell": {"a": 7.615, "c": 4.553}, "sites": [["Ac", "2c", "1/3", "2/3", 0.25], ["Cl", "6h", 0.3861, 0.0867, 0.25]], "relaxed_in": "r²SCAN+rVV10", "starting_structure": "a measured one from the Crystallography Open Database"}, "ground_state": {"method": "r²SCAN+rVV10", "program": "our DFT code", "energy_above_hull_meV_per_atom": 0, "magnetic_order": "none"}, "notes_on_the_results": {"notes": ["Aligned by the mean electrostatic potential, HSE06's valence-band top lies 0.57 eV below r²SCAN+rVV10's, and its conduction-band bottom 0.22 eV above r²SCAN+rVV10's, whose gap is 5.58 eV with the supercell's settings. These values leave out spin–orbit coupling, which narrows the ground state's gap by 0.05 eV. Unless it is said below, a deep level stays put while those edges move, so its depth changes by that edge's shift.", "The level (+1/−1) takes more than one electron at once (negative U), and there the charge 0 lies 0.17 eV higher.", "At a charge of +1, it has 2 Cl at 1.57 to 1.60 Å. At a charge of −1, it has 3 Ac at 2.40 to 2.59 Å and 4 Cl at 2.41 to 2.82 Å, and one Cl atom has moved 0.8 Å away from it.", "At a charge of −1 the defect can capture a hole from the valence-band top, which frees 3.74 eV. The atoms then rearrange, by 11.1 amu^½ Å in mass-weighted distance, and give 2.06 eV to phonons, so the emission peaks at 1.69 eV. Of that relaxation, 0.31 eV is the correction for the cell's size, mostly for the ions' polarisation beyond it. The motion and its forces are only those within the cell. An atom moves by 1.5 Å or more, so that distance is too long if a like site lies nearer. By the forces that set off that motion, the phonons' mean energy is 21 meV, and so the Huang–Rhys factor is 100. That makes the band 0.48 eV wide at half its height in the cold, and 0.79 eV at 300 K. The two states' parabolas cross 0.35 eV up, which is the classical barrier to capture without light. Any error in HSE06's gap passes into these energies. This capture is at the level (0/−1), 3.74 eV above the valence-band top and 2.63 eV below the conduction-band bottom. That isn't among the levels above, since the state at a charge of 0 misses being stable by 0.17 eV where it comes nearest. In that state, with one unpaired electron and 64% of the atoms' spin on one H, it has 4 Cl at 2.34 to 2.58 Å and 1 Ac at 2.58 Å. One pair of parabolas doesn't describe so long a move, so the phonons' energy, the Huang–Rhys factor and the barrier can't be trusted. The hole is taken from its band's edge, though by this method it first traps itself in this crystal, by 0.78 eV, which would lower the zero-phonon line by as much. In our tests in GaN, this method's emission peaks were 0.15 to 0.9 eV too low.", "In r²SCAN+rVV10 the lowest state at a charge of −1 came from the proton's own structure, and lies 0.36 eV below the best from the other starting structures.", "H₂ is taken as no richer than at 1000 K and 1 bar, and all else is at 0 K. Steam and hydrogen's other gaseous compounds are counted only as solids at 0 K, so in a crystal that hydrogen reduces easily the true formation energy is higher. With the Fermi level less than 1.02 eV above the valence-band top its energy is below zero, so it would form until it had pushed the Fermi level back.", "Only the nearest neighbours are listed, so longer bonds may be left out. HSE06 often makes so wide a gap too narrow, by a few tenths of an eV or, in the widest, by over 2 eV, so levels may lie further from one edge or both than is given, and one just inside the true gap may be missed. The edges' error also passes into the formation energies of charged states, and of those with a shallow or localised carrier.", "The remaining notes are on the crystal's structure and ground state.", "Learned potentials relaxed some other structures of this formula and put them higher, and DFT didn't calculate them, so one may still be lower."]}, "run_times": {"this_property": ["Our DFT code, r²SCAN single point, 2 runs (8 atoms): 4 s (45 k-points) and 9 s (200 k-points) on 4 vCPUs (AMD EPYC).", "Our DFT code, r²SCAN single point with band energies, 3 runs (8 atoms): from 4 s (45 k-points, bands at 11 k-points) to 10 s (112 k-points, bands at 4 k-points) on 4 vCPUs (AMD EPYC), summing to 23 s.", "Our DFT code, HSE06 single point with band energies (8 atoms, 36 k-points, bands at 1 k-point): 40 s on 16 vCPUs (AMD EPYC).", "Our DFT code, r²SCAN DFPT Γ-point phonons, permittivity and Born charges with their ground state (8 atoms, 45 k-points, 96-point k-mesh for the field's response in a reduced basis, 640-point k-mesh for the sum of the electric susceptibility): 2.0 min on 16 vCPUs (AMD EPYC).", "pydefect, finite-size charge corrections, 11 runs: 2 s each on 4 vCPUs (Intel Xeon), summing to 22 s.", "Its runs, timed or not, include those on the perfect crystal, and any on an element, but not those behind its hull of competing phases."]}}